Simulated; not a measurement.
{"formula": "Sr2BiPuO6", "space_group": "C2/m", "property": "altermagnetism and spin splitting", "method": {"name": "r²SCAN+U (U = 1 eV on Pu)", "program": "dft", "known_error": "Its classing of a given order agreed with a second analysis for all 137 antiferromagnets in our tests, so it is as sure as the calculated order and structure."}, "notes": ["The values leave out spin–orbit coupling.", "The remaining notes are on the crystal's structure and ground state.", "The moments on plutonium are the spins alone, without the orbital moment, which opposes the spin and is usually as large or larger. The real moments on plutonium, and their order, may be quite different, or they may vanish.", "With spin–orbit coupling a gap in r²SCAN+U is usually too narrow, so it needn't be nearer the real one than the gap without.", "r²SCAN+U can choose the wrong magnetic order, or give one to a crystal that really has none."], "values": {"is_altermagnet": false, "largest_spin_moment_within_a_sphere_μB": 2.84}, "structure": {"cell": {"a": 10.479, "b": 6.093, "c": 6.098, "beta": 125.03}, "sites": [["Sr", "4i", 0.2489, 0, 0.7254], ["Bi", "2a", 0, 0, 0], ["Pu", "2d", 0, 0.5, 0.5], ["O", "4i", 0.2641, 0, 0.1487], ["O", "8j", 0.0672, 0.2578, 0.3294]], "relaxed_in": "r²SCAN+U (U = 1 eV on Pu)", "starting_structure": "a calculated one, made by putting other elements into a structure from the Materials Project or the Crystallography Open Database and relaxing it with the learned potential PET-OMat"}, "ground_state": {"method": "r²SCAN+U", "program": "dft", "energy_above_hull_meV_per_atom": 59, "magnetic_order": "antiferromagnetic"}, "notes_on_the_results": {"notes": ["In the calculated order, spins are parallel out to 6.06 Å, and opposed in 3/4 of the Pu–Pu pairs at 6.10 Å and in all at 8.58 Å. The real crystal's pattern can be another.", "It isn't an altermagnet, since a translation takes one spin's atoms to the other's, which makes the two spins' bands the same at every k-point. None of the orders that were searched is one."]}}